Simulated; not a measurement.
{"material": "amorphous B₃₀Y₂₆Zr₂₄Si₂₀ oxide", "nominal_atomic_percent": {"B": 11.03, "O": 63.24, "Si": 7.35, "Y": 9.56, "Zr": 8.82}, "how_its_cells_were_made": "The learned potential PET-MAD-S 1.6 cooled 6 melts of about 99 atoms (starting temperature 3900 to 4400 K) at 110 to 120 K/ps, with its pressure corrected to DFT's, to 45% of their starting temperature, and then to 300 K in a few ps. VASP, in r²SCAN+rVV10 without spin, then relaxed each glass's atoms and volume at 0 K. Springs kept the hot anions from pairing. So fast a quench leaves more disorder than a real glass has, and the composition may really crystallise or unmix.", "caution": "Some of these results are doubtful; see the notes after them.", "cell": "Number 5 of 6. One cell's values scatter about the glass's.", "atoms_in_the_cell": {"B": 12, "O": 65, "Si": 7, "Y": 10, "Zr": 9}, "structure": {"method": "A learned potential's quench, last relaxed in r²SCAN+rVV10 by our DFT code.", "cubic_cell_side_angstrom": 10.88, "positions_angstrom": {"B": [[0.5, 5.23, 9.78], [7.19, 6.5, 0.01], [9.69, 6.74, 4.41], [5.69, 10.55, 7.55], [10.66, 3.32, 1.18], [3.63, 0.65, 0.56], [1.04, 6.61, 3.13], [1.29, 2.37, 3.9], [8.77, 1.11, 8.5], [4.74, 6.34, 4.66], [8.15, 1.27, 1.79], [9.9, 2.51, 7.18]], "O": [[2.4, 3.61, 6.45], [0.61, 10.13, 1.57], [8.29, 0.37, 9.55], [6.41, 10.21, 0.31], [6.43, 4.6, 7.39], [9.85, 2.03, 8.54], [9.73, 3.73, 1.94], [10.66, 1.99, 6.2], [2.18, 7.74, 8.77], [6.12, 9.92, 3.79], [4.49, 8.46, 10.46], [6.86, 7.55, 6.96], [4.89, 9.63, 8.19], [7.46, 7.79, 10.57], [5.38, 3.3, 0.01], [0.7, 9.89, 4.55], [1.88, 10.27, 10.03], [3.99, 10.4, 1.31], [6.23, 10.04, 6.38], [8.32, 1.0, 7.2], [7.48, 1.92, 0.85], [2.2, 6.85, 3.79], [8.18, 1.83, 3.1], [2.7, 1.42, 1.16], [3.71, 3.49, 8.65], [9.1, 3.58, 6.84], [3.3, 8.8, 6.49], [2.95, 1.11, 7.56], [1.73, 8.05, 0.58], [0.96, 9.71, 7.29], [7.11, 2.93, 8.97], [4.75, 2.74, 6.26], [4.28, 0.99, 10.31], [5.88, 0.93, 8.01], [4.48, 5.58, 0.05], [8.76, 0.06, 1.61], [9.39, 5.52, 3.96], [0.73, 5.9, 2.09], [5.66, 2.94, 2.98], [3.43, 9.35, 3.83], [2.58, 1.86, 4.07], [0.64, 2.97, 0.34], [9.18, 9.02, 7.28], [9.12, 8.31, 1.64], [7.15, 5.62, 9.83], [8.89, 7.52, 5.19], [5.24, 8.33, 2.05], [5.0, 5.48, 3.67], [4.34, 6.32, 8.43], [8.51, 10.37, 4.78], [10.42, 9.08, 10.2], [10.22, 5.5, 10.49], [10.78, 7.41, 3.79], [1.11, 3.72, 4.08], [4.02, 6.03, 5.79], [1.82, 5.28, 10.19], [5.23, 7.65, 4.68], [6.47, 1.26, 4.96], [9.16, 6.56, 7.68], [7.48, 3.47, 4.92], [0.27, 1.56, 3.48], [7.13, 5.93, 1.27], [1.04, 6.97, 6.41], [3.46, 4.11, 2.03], [0.32, 5.03, 8.44]], "Si": [[6.86, 2.43, 3.87], [5.12, 9.32, 0.75], [8.44, 7.67, 6.77], [0.94, 9.4, 0.16], [6.93, 10.58, 5.01], [4.94, 8.84, 3.57], [3.44, 2.62, 7.24]], "Y": [[3.4, 3.89, 4.34], [10.22, 10.73, 6.25], [2.88, 3.33, 0.08], [9.51, 6.09, 1.67], [2.19, 0.08, 2.9], [9.88, 9.69, 3.08], [0.03, 7.88, 8.25], [2.31, 5.52, 7.48], [8.84, 4.7, 8.7], [9.79, 3.34, 4.37]], "Zr": [[8.45, 9.47, 0.09], [3.09, 7.05, 10.4], [2.71, 10.09, 8.21], [4.94, 7.72, 7.08], [6.31, 1.45, 10.17], [5.49, 4.62, 9.17], [6.78, 2.7, 6.84], [1.84, 8.33, 5.2], [5.33, 4.61, 1.71]]}}, "density": {"method": "The volume that VASP's r²SCAN+rVV10 gave after the learned potential's quench.", "known_error": "It was 4% from the measured density (root mean square) in 45 oxide glasses and dense films.", "g_per_cm3": 3.97}, "thermal_conductivity": {"method": "Calculated by the harmonic theory of Allen and Feldman, in r²SCAN+rVV10 without spin, by our plane-wave PAW DFT code. That relaxed the cell's atoms again at its volume, to 0.003 eV/Å, and found its force constants by perturbation theory, at 500 eV and Γ. They were interpolated to 4×4×4 wavevectors, with the long-ranged forces of the Born charges. A mode's diffusivity sums its couplings to the others by the heat flux, and we gave that sum's delta function a Gaussian's standard deviation of 1.2 meV, which is four spacings of the lower half of the modes. The modes have Bose–Einstein statistics, and the structure is frozen at every temperature. Anharmonicity, the long free paths of sound waves, any electrons' heat and a film's interfaces are left out.", "known_error": "It usually reads low, and it failed its check on films. For about 55 bulk oxide glasses at room temperature, it gave a median 0.8 of the measured value, and 0.65 to 1.1 for eight in ten. About a quarter of those were measured as diffusivities, which we multiplied by our own heat capacities. For 19 oxide and nitride films the median was 0.8 too, but that range was 0.5 to 1.6, and it predicted the changes between one laboratory's films no better than assuming none. In–Zn and In–Ga–Zn oxides read 0.45 to 0.75, and no oxide of Hf or Zr could be checked. Other temperatures are nearly unchecked, and the cold values can be much lower still, as Si₃N₄'s was at 100 K.", "cautions": ["Some of these results are doubtful; see the notes after them."], "at_300_k_w_per_m_k": 0.746, "along_x_y_and_z_at_300_k_w_per_m_k": [0.724, 0.768, 0.745], "by_temperature_w_per_m_k": {"100 K": 0.427, "150 K": 0.562, "200 K": 0.648, "250 K": 0.705, "300 K": 0.746, "400 K": 0.797, "500 K": 0.828, "600 K": 0.847}, "notes_on_the_results": {"cautions": ["In this cell, some interpolated modes away from Γ are imaginary, and are left out."]}}, "dielectric_response": {"method": "Perturbation theory in r²SCAN+rVV10 by our DFT code, on a shifted 2×2×2 mesh, with the ions' part from the harmonic modes at Γ. One soft mode can dominate that part in a cell.", "known_error": "These weren't themselves checked against measurements. In 356 oxide cells both constants were a median 2% above those of a method in VASP, whose static constant erred by about 25% against measured oxides. That one was 1.6 to 1.8 times too high for five of nine films with much La or Zr, and only 0.4 to 0.6 of the four highest measured constants, those of Nb₂O₅, SrTa₂O₆, LaLuO₃ and a bismuth borate.", "electronic_dielectric_constant": 3.31, "static_dielectric_constant": 12.8, "mean_born_charges_e": {"B": 2.19, "O": -2.02, "Si": 3.49, "Y": 3.78, "Zr": 4.8}}, "notes_on_the_results": {"caution": ["In this cell, as last relaxed in r²SCAN+rVV10 by our DFT code, boron has only two neighbours within 2 Å at 1 of 12 sites. The learned potential's fast quench often leaves such atoms, which a real glass needn't have. In r²SCAN+rVV10, cells with them typically have a harmonic mode at 1,800 to 2,100 cm⁻¹, which cells without them lack."]}, "run_times": ["r²SCAN+rVV10 relaxation, perturbation theory with a field and Allen–Feldman sums in our DFT code (103 atoms): 523 s on 16 vCPUs (Intel Xeon)."]}